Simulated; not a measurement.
{"formula": "Zr2Ru5B2P", "space_group": "P4/mbm", "property": "Mössbauer parameters", "of": {"nucleus": "99Ru"}, "method": {"name": "r²SCAN", "program": "dft", "known_error": "In our tests its isomer shifts missed 11 measured ones by 0.06 mm/s on average, of a range of 1.9."}, "notes": ["The parameters are for atoms at rest. Velocities are for the γ ray of 89.4 keV. The coupling is eQVzz, for the excited level's tabulated quadrupole moment Q of +231 mb (Stone, IAEA, INDC(NDS)-0833, 2021). A site's number counts its element's sites in the structure's order.", "The isomer shift is against Ru metal, from the density at the nucleus by a straight line that is fitted to the measured shifts of 11 sites. Four of those are complex ions, which we calculated in salts of our own choice. We haven't compared this nucleus's calculated couplings with measured ones."], "structure": {"cell": {"a": 9.259, "c": 3.021}, "sites": [["Zr", "4g", 0.1753, 0.6753, 0], ["Ru", "2c", 0, 0.5, 0.5], ["Ru", "8j", 0.0679, 0.2091, 0.5], ["B", "4g", 0.3762, 0.8762, 0], ["P", "2a", 0, 0, 0]], "relaxed_in": "r²SCAN", "starting_structure": "a guess, made by putting other elements into another crystal's structure, and relaxing or resizing it with learned potentials"}, "values": {"sites": {"Ru1": {"isomer_shift_mm_per_s": -0.1, "quadrupole_coupling_mm_per_s": 0.46, "Vzz_1e21_V_per_m2": 5.88, "asymmetry": 0.72, "Vzz_axis": "along c"}, "Ru2": {"isomer_shift_mm_per_s": -0.33, "quadrupole_coupling_mm_per_s": 0.45, "Vzz_1e21_V_per_m2": 5.83, "asymmetry": 0.79, "Vzz_axis": "along c"}}, "mean_isomer_shift_mm_per_s": -0.28}, "ground_state": {"method": "r²SCAN", "program": "dft", "energy_above_hull_meV_per_atom": 0, "magnetic_order": "none"}, "notes_on_the_results": {"notes": ["By Löwdin's projections, Ru1's d orbitals hold 7.25 electrons, and dxy + dx²−y² − (dxz + dyz)/2 − dz² is +0.14, with z along the axis of Vzz; Ru2's d orbitals hold 7.36 electrons, and dxy + dx²−y² − (dxz + dyz)/2 − dz² is +0.10, with z along the axis of Vzz. These counts move charge from anions to cations, so they compare only between sites with like neighbours, and to about 0.03 electron. A positive imbalance makes Vzz more positive, but uneven p orbitals, which aren't counted, often outweigh it."]}, "run_times": {"this_property": ["r²SCAN single point with electric field gradients, 2 runs (20 atoms): 12 s (352 k-points) and 17 s (700 k-points) on 16 vCPUs (AMD EPYC).", "r²SCAN single point (20 atoms, 352 k-points): 16 s on 16 vCPUs (AMD EPYC).", "Together these used 12 vCPU-minutes."]}}